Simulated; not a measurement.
{"formula": "In2ThBr6", "space_group": "C2/c", "property": "orbital make-up of the electronic states", "method": {"name": "r²SCAN+rVV10, with Löwdin's projections of the states", "program": "our DFT code", "known_error": "In our tests on 61 crystals, our DFT code and VASP agreed within 0.05 eV on a centre and 1 point on a share nine times in ten, but another choice of orbitals often changes a share by 10 to 60% of itself, and typically moves a centre by 0.1 eV, or by 0.3 for an early metal's d and 0.7 for a metal's p."}, "notes": ["Our DFT code projects the states on free atoms' orbitals, made orthogonal by Löwdin's method, and our own script averages over energy, so counts and shares are approximate.", "A shell's centre is the mean energy of the middle 80% of its filled states, over all its element's atoms, and its marks are the means around their 10% and 90% points. Its count includes its share of the bonds, so a formally empty shell has one too.", "Energies are from the valence-band top, and states are counted down to −12 eV, or −17 for In 5s, In 5p, Th 6d and Br 4p. A shell may have gaps between its marks, so its centre is a mean and needn't be a level. Weight in a distant band can pull a mark far out, and the centre too.", "The shares of the highest filled and the lowest empty state are means over any states that are degenerate with them. Those within 0.3 eV can differ, since a flatter band nearby can outweigh that state.", "In reality the 5f states of Th are much changed by spin–orbit coupling and by correlation, which are left out, so their figures are only a rough guide.", "The rest of the states lies in shells that aren't named, such as most elements' outer s, or in no orbital, as between the atoms. Most metals' empty p shells aren't projected on, so their neighbours' counts and shares take in part of that weight.", "The d shell of Th is wide enough to take in part of the neighbours' states, so its weight in the filled states can be too high.", "The f shell of Th is empty in the free atom, so its count is mixed in from other states, and its weight in the filled states depends much on the projection.", "r²SCAN puts the empty f levels of Th too low, so their share of the lowest empty states can be too high.", "These states are calculated without spin–orbit coupling, which would split Br 4p, In 5p, Th 5f and Th 6d.", "The remaining notes are on the crystal's structure and ground state.", "The gap of a halide in r²SCAN+rVV10 is typically 25 to 35% too narrow, by our tests."], "caution": "The crystal's structure or ground state is in some doubt; see the notes after the results.", "values": {"filled_shells": {"In 5s": {"electrons_per_atom": 1.9, "centre_eV": -2.05, "lower_mark_eV": -4.3, "upper_mark_eV": -0.2}, "In 5p": {"electrons_per_atom": 0.8, "centre_eV": null, "lower_mark_eV": null, "upper_mark_eV": -1.0}, "Th 6d": {"electrons_per_atom": 2.1, "centre_eV": null, "lower_mark_eV": null, "upper_mark_eV": -1.6}, "Th 5f": {"electrons_per_atom": 0.6, "centre_eV": -1.8, "lower_mark_eV": -3.1, "upper_mark_eV": -0.6}, "Br 4p": {"electrons_per_atom": 5.3, "centre_eV": -2.08, "lower_mark_eV": -3.7, "upper_mark_eV": -0.7}}, "shares_within_0.3_eV_of_the_valence_band_top_percent": {"Br 4p": 55, "In 5s": 39, "In 5p": 2, "Th 5f": 2, "Th 6d": 1, "the rest": 1}, "shares_within_0.3_eV_of_the_conduction_band_bottom_percent": {"Th 5f": 74, "In 5p": 11, "Th 6d": 10, "Br 4p": 2, "the rest": 3}, "shares_of_the_highest_filled_state_percent": {"Br 4p": 57, "In 5s": 39, "Th 5f": 1, "In 5p": 1, "Th 6d": 1, "the rest": 1}, "shares_of_the_lowest_empty_state_percent": {"Th 5f": 49, "Th 6d": 22, "In 5p": 20, "Br 4p": 2, "the rest": 6}}, "structure": {"cell": {"a": 8.81, "b": 14.362, "c": 9.014, "beta": 92.97}, "sites": [["In", "8f", 0.0038, 0.1522, 0.0067], ["Th", "4e", 0, 0.441, 0.25], ["Br", "8f", 0.037, 0.3832, 0.9437], ["Br", "8f", 0.1931, 0.0077, 0.2753], ["Br", "8f", 0.2023, 0.2745, 0.2858]], "relaxed_in": "r²SCAN+rVV10", "starting_structure": "a calculated one from the Materials Project"}, "ground_state": {"method": "r²SCAN+rVV10", "program": "our DFT code", "energy_above_hull_meV_per_atom": 0, "magnetic_order": "none"}, "notes_on_the_results": {"notes": ["Part of In 5p lies far down, among the s bands, which pull its lower mark down to −14.1 eV, and can pull its centre too, which comes out at −4.09 eV, so neither is given as a value.", "Part of Th 6d lies far down, among the s bands, which pull its lower mark down to −14.2 eV, and can pull its centre too, which comes out at −4.18 eV, so neither is given as a value.", "The remaining notes are on the crystal's structure and ground state.", "Learned potentials relaxed some other structures of this formula and put them higher, and DFT didn't calculate them, so one may still be lower."]}, "run_times": {"this_property": ["Our DFT code, r²SCAN+rVV10 single point with density of states (18 atoms, 48 k-points, 384-point k-mesh for the density of states): 61 s on 16 vCPUs (AMD EPYC)."]}}